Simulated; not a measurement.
{"formula": "SrCu2Ga", "space_group": "R-3m", "property": "surface energy and work function", "of": {"face": "(1 0 -1 4)", "termination": "Cu, with SrGa at 0.67 Å beneath it as cut"}, "method": {"name": "r²SCAN on a slab", "program": "dft", "known_error": "In our r²SCAN tests, work functions were 0.2 eV too low on average and up to 0.7 (37 faces of 16 crystals), and five elements' mean surface energies within 21% of measurement; compounds' are untested."}, "notes": ["The surface stress is rough: in our test on one face of a metal, it went from 0.8 to 1.9 N/m with the mesh and the thickness.", "The cut breaks 13.0 Sr–Cu (3.01 to 3.37 Å), 13.0 Sr–Ga (3.62 Å), 6.5 Cu–Cu (2.54 Å) and 6.5 Cu–Ga (2.47 Å) bonds per nm², for the two new faces together.", "The slab is bare and stoichiometric. A learned potential (PET-OMat) chose its cut and starting positions, from which r²SCAN relaxed it. A reconstruction may have been missed, and no other thickness was tried."], "values": {"surface_energy_J_per_m2": 0.92, "work_function_eV": 3.17, "tensile_surface_stress_averaged_over_directions_N_per_m": 0.4, "outer_atoms_move_out_from_slab_middle_A": {"Cu": -0.3}}, "structure": {"cell": {"a": 4.239, "c": 15.982}, "sites": [["Sr", "3a", 0, 0, 0], ["Cu", "6c", 0, 0, 0.1882], ["Ga", "3b", 0, 0, 0.5]], "relaxed_in": "r²SCAN", "starting_structure": "a measured one from the Crystallography Open Database", "slab": {"atoms": 24, "thickness_A": 16.2, "surface_cell": {"a": 4.24, "b": 7.24, "gamma": 90.0}}}, "ground_state": {"method": "r²SCAN", "program": "dft", "energy_above_hull_meV_per_atom": 0, "magnetic_order": "none"}, "run_times": {"this_property": ["The learned potential PET-OMat, first guess at the structure, which DFT may not use (4 atoms): 8 s on 4 vCPUs (Intel Xeon).", "The learned potential PET-OMat, screening and relaxations of candidate slabs, 3 runs (at most 112 atoms): from 24 s (1 face) to 95 s (13 faces) on 16 vCPUs, summing to 2.4 min.", "r²SCAN relaxation in a fixed cell, 5 runs (cell with vacuum): from 14 s (12 atoms, 81 k-points, 4 steps) to 85 s (32 atoms, 36 k-points, 5 steps) on 16 vCPUs (AMD EPYC), summing to 3.5 min.", "r²SCAN single point, 4 runs: from 15 s (4 atoms, 13×13×13 k-mesh) to 72 s (4 atoms, 3,211 k-points) on 4 vCPUs (AMD EPYC), summing to 3.1 min.", "r²SCAN single point, 6 runs: from 25 s (8 atoms, 1,352 k-points) to 55 s (32 atoms, 65 k-points, cell with vacuum) on 16 vCPUs (AMD EPYC), summing to 4.1 min.", "Together these used 2.9 vCPU-hours.", "These runs were for 5 cuts of its faces together."]}}